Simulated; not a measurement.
{"formula": "W3Cr3B4", "space_group": "Amm2", "property": "orbital make-up of the electronic states", "method": {"name": "r²SCAN, with Löwdin's projections of the states", "program": "our DFT code", "known_error": "In our tests on 61 crystals, our DFT code and VASP agreed within 0.05 eV on a centre and 1 point on a share nine times in ten, but another choice of orbitals often changes a share by 10 to 60% of itself, and typically moves a centre by 0.1 eV, or by 0.3 for an early metal's d and 0.7 for a metal's p."}, "notes": ["Our DFT code projects the states on free atoms' orbitals, made orthogonal by Löwdin's method, and our own script averages over energy, so counts and shares are approximate.", "A shell's centre is the mean energy of the middle 80% of its filled states, over all its element's atoms, and its marks are the means around their 10% and 90% points. Its count includes its share of the bonds, so a formally empty shell has one too.", "Energies are from the Fermi level, and states are counted down to −17 eV. A shell may have gaps between its marks, so its centre is a mean and needn't be a level. Weight in a distant band can pull a mark far out, and the centre too.", "Densities of states are of both spins, and are converged to about 5%, except beside narrow peaks and in dips. Those at the Fermi level are averaged over about 0.1 eV, so beside a steep edge they take in its tail.", "The rest of the states lies in shells that aren't named, such as most elements' outer s, or in no orbital, as between the atoms. Most metals' empty p shells aren't projected on, so their neighbours' counts and shares take in part of that weight.", "These states are calculated without spin–orbit coupling, which would split W 5d.", "The remaining notes are on the crystal's structure and ground state.", "r²SCAN puts the magnetic metals Cr, Fe and Co too low in energy beside many of their compounds, so one that has been made can seem unstable, most of all where that element is among its competing phases.", "r²SCAN can give a metal moments that are too large, or that the real one lacks, and can choose the wrong order."], "values": {"filled_shells": {"W 5d": {"electrons_per_atom": 4.9, "centre_eV": -4.16, "lower_mark_eV": -8.0, "upper_mark_eV": -1.4}, "Cr 3d": {"electrons_per_atom": 5.1, "centre_eV": -2.6, "lower_mark_eV": -5.7, "upper_mark_eV": -0.5}, "B 2p": {"electrons_per_atom": 2.6, "centre_eV": -4.98, "lower_mark_eV": -8.7, "upper_mark_eV": -2.3}}, "states_at_the_fermi_level_per_eV_per_atom": 0.42, "mean_states_per_eV_per_atom_in_ranges_from_the_fermi_level": {"−1.5 to 0 eV": 0.4, "−0.3 to 0 eV": 0.49, "0 to 0.3 eV": 0.53, "0 to 1.5 eV": 0.71}, "shares_at_the_fermi_level_percent": {"Cr 3d": 62, "W 5d": 28, "B 2p": 7, "the rest": 3}, "states_at_the_fermi_level_per_eV_per_atom_of_its_element": {"W 5d": 0.39, "Cr 3d": 0.87, "B 2p": 0.072}}, "structure": {"cell": {"a": 3.117, "b": 8.132, "c": 8.082}, "sites": [["W", "2a", 0, 0, 0], ["W", "4d", 0, 0.1774, 0.3268], ["Cr", "2a", 0, 0, 0.65], ["Cr", "4e", 0.5, 0.2486, 0.5758], ["B", "2b", 0.5, 0, 0.2107], ["B", "2b", 0.5, 0, 0.4482], ["B", "4e", 0.5, 0.112, 0.8183]], "relaxed_in": "r²SCAN", "starting_structure": "a calculated one from the Alexandria database"}, "ground_state": {"method": "r²SCAN", "program": "our DFT code", "energy_above_hull_meV_per_atom": 17, "magnetic_order": "antiferromagnetic"}, "notes_on_the_results": {"notes": ["Within 1.5 eV of the Fermi level the density of states, per eV and atom and averaged over about 0.1 eV, is highest (0.95) at +1.05 eV. Within 1.5 eV of the Fermi level it is lowest (0.27) at −1.15 eV."]}, "run_times": {"this_property": ["Our DFT code, r²SCAN single point with density of states (20 atoms, 275 k-points, 1,344-point k-mesh for the density of states, spin-polarised): 3.6 min on 16 vCPUs (AMD EPYC)."]}}